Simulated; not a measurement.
{"material": "amorphous Sr₀.₉Tb₀.₁O₁.₀₅ on GaN", "family": "amorphous insulators on GaN and silicon carbide", "design": {"channel": "GaN", "host": "Sr", "guest": "Tb", "share": 0.1, "nitrogen": 0}, "what": "one cell of amorphous Sr₀.₉Tb₀.₁O₁.₀₅", "formula": "Sr41Tb4O47", "method": "Quenched from the melt with the learned potential PET-MAD, which also gave the vibrations, and relaxed with its cell in r²SCAN (our DFT code). The gap with vibrations is from one snapshot, so its difference from the gap at rest is noisy. A gap is at Γ. It passes over one filled level for every 20 anions, and up to as many empty ones that are spread over fewer than ten atoms. Our DFT code is version 0.2.0, and VASP is version 6.6.1, in our patched build r10. PET-MAD gives forces in two ways, as the gradient of its energy and by a quicker direct prediction, which needn't agree with it. This cell was quenched with the gradient, and the glasses in the method's own check against measurements with the direct forces. The optical permittivity is from r²SCAN in VASP.", "check_against_measurements": {"summary": "Barriers for holes were compared with 18 photoemission values from three groups, mostly of simple oxides on GaN. A change of insulator within one group's values was 0.63 eV off, against 1.03 eV for predicting no change, but among the metal oxides alone it was hardly better than predicting no change. Barriers for electrons failed the same check (1.6 eV off, no better than no change), and oxynitrides, the interface's own dipole and the other properties are unchecked.", "properties": {"barrier for holes": {"bar": "missed, with an error in a change of 0.63 eV, where 0.5 was allowed and predicting no change gives 1.03", "least_change_taken_as_resolved": "0.65 eV"}}, "failed": {"barrier for electrons": "an error in a change of 1.63 eV, against a bar of 0.50 and 1.60 for predicting no change"}}, "known_limit": "Against 12 measured cases on GaN and SiC, ten of this method's conduction edges were within about 0.8 eV, as often high as low. MgO's was about 3 eV too low, and that of an oxide of Al and Ti 1.5 eV too high. So a change in the barrier for electrons between insulators was no better than predicting none. Where our DFT code holds a lanthanide's 4f shell in the core, it uses pslibrary's PAW files with an added f projector. That projector was set by agreement with VASP, so a repeat in VASP isn't wholly independent.", "caveats": ["The learned potential treated Tb as Y. DFT has Tb with its 4f shell in the core, so the edges leave out any 4f levels.", "By our own rule, a cell is partly crystallised if its cations' strongest Bragg peak is over half a perfect crystal's. Glassy ones have 0.15 to 0.4 of it, and some lie between.", "The hybrid's gaps of these glasses can miss those of real films by about 2 eV either way. Silica's is 9.9 eV against a measured 8.9 (Afanas'ev and Stesmans, 2000), and MgO's barriers on GaN are 2.3 eV for holes and 0.1 for electrons, against a measured 1.2 and 2.8 (Supardan and colleagues, 2019)."], "quench_ps": 13.8, "partly_crystallised": false, "density_g_cm3": 4.734, "optical_permittivity_zz": 3.438, "gap_ev": {"r2scan": 2.735, "hse06": 3.642, "dielectric_dependent_pbe0": 4.711, "dielectric_dependent_pbe0_with_vibrations": 4.455}, "cations": {"Sr": {"anions_around": 5.22, "median_bond_angstrom": 2.508}, "Tb": {"anions_around": 5.25, "median_bond_angstrom": 2.271}}, "largest_force_left_ev_angstrom": 0.105, "structure_from_learned_potential": {"lattice_angstrom": [[12.185, 0.0, 0.0], [0.0, 12.185, 0.0], [0.0, 0.0, 12.185]], "sites_fractional": [["Sr", 0.7821, 0.1477, 0.4579], ["O", 0.7258, 0.2423, 0.7702], ["O", 0.7415, 0.816, 0.6978], ["Sr", 0.9393, 0.8904, 0.7483], ["Sr", 0.7106, 0.4644, 0.0527], ["O", 0.8896, 0.0415, 0.6117], ["Sr", 0.7432, 0.4758, 0.4156], ["O", 0.9056, 0.424, 0.0726], ["Sr", 0.914, 0.9497, 0.0616], ["O", 0.7872, 0.668, 0.4689], ["Sr", 0.2042, 0.3705, 0.6584], ["Sr", 0.3731, 0.7979, 0.3551], ["Sr", 0.2028, 0.8659, 0.5751], ["O", 0.6717, 0.9593, 0.4939], ["Sr", 0.7106, 0.0424, 0.7137], ["Sr", 0.4092, 0.8759, 0.7831], ["O", 0.5335, 0.808, 0.9143], ["Sr", 0.0671, 0.1167, 0.669], ["Sr", 0.5322, 0.6163, 0.8696], ["O", 0.9453, 0.6776, 0.1488], ["O", 0.9291, 0.5327, 0.6942], ["Sr", 0.5027, 0.5504, 0.2475], ["O", 0.4155, 0.3664, 0.2156], ["O", 0.4086, 0.6148, 0.4093], ["Tb", 0.033, 0.3162, 0.4246], ["O", 0.9282, 0.4447, 0.3624], ["O", 0.6954, 0.5292, 0.2341], ["Sr", 0.9287, 0.6173, 0.9589], ["Sr", 0.0906, 0.3714, 0.9705], ["Sr", 0.5359, 0.0404, 0.9537], ["Sr", 0.4851, 0.793, 0.101], ["Sr", 0.256, 0.5936, 0.0662], ["O", 0.6096, 0.2798, 0.0348], ["O", 0.5803, 0.7764, 0.2798], ["Sr", 0.5429, 0.2054, 0.2219], ["O", 0.5001, 0.9925, 0.1389], ["O", 0.0937, 0.9881, 0.8162], ["Sr", 0.9891, 0.6119, 0.5079], ["Sr", 0.1659, 0.848, 0.9266], ["Sr", 0.3014, 0.991, 0.146], ["O", 0.9242, 0.8744, 0.2978], ["O", 0.7385, 0.0085, 0.9197], ["O", 0.7251, 0.6052, 0.9076], ["Sr", 0.7747, 0.1973, 0.9479], ["O", 0.0834, 0.6304, 0.329], ["O", 0.5601, 0.5516, 0.6806], ["O", 0.4556, 0.5577, 0.0419], ["O", 0.2948, 0.7632, 0.1603], ["O", 0.0331, 0.2949, 0.5917], ["Sr", 0.4825, 0.0156, 0.553], ["Sr", 0.6171, 0.7707, 0.5233], ["Sr", 0.1342, 0.1145, 0.9641], ["O", 0.152, 0.4522, 0.168], ["O", 0.7296, 0.3258, 0.5351], ["O", 0.2669, 0.7474, 0.7614], ["O", 0.2547, 0.0576, 0.5961], ["O", 0.2044, 0.3378, 0.3962], ["Sr", 0.3832, 0.6279, 0.6072], ["Sr", 0.6207, 0.9774, 0.2975], ["Sr", 0.1067, 0.6335, 0.7393], ["Sr", 0.5754, 0.3364, 0.6625], ["Sr", 0.7277, 0.8142, 0.8927], ["O", 0.4214, 0.8258, 0.5597], ["O", 0.2591, 0.2691, 0.0356], ["O", 0.9574, 0.1784, 0.3569], ["O", 0.4817, 0.1023, 0.3819], ["Tb", 0.2494, 0.3025, 0.2113], ["O", 0.3216, 0.9922, 0.9371], ["O", 0.144, 0.2509, 0.8112], ["O", 0.9517, 0.1484, 0.0464], ["O", 0.1209, 0.5621, 0.9267], ["Sr", 0.7783, 0.7148, 0.2679], ["Sr", 0.8682, 0.3437, 0.6805], ["Sr", 0.4331, 0.3607, 0.0154], ["Sr", 0.8719, 0.247, 0.194], ["O", 0.0215, 0.7831, 0.6062], ["O", 0.3824, 0.284, 0.6374], ["O", 0.2339, 0.1352, 0.2638], ["O", 0.195, 0.5525, 0.5792], ["O", 0.1836, 0.8731, 0.3702], ["O", 0.508, 0.051, 0.7474], ["Sr", 0.7572, 0.6174, 0.6969], ["Sr", 0.3235, 0.1395, 0.7649], ["O", 0.1037, 0.9315, 0.1137], ["Sr", 0.0731, 0.0327, 0.3037], ["Sr", 0.8687, 0.8743, 0.4989], ["Sr", 0.2384, 0.5288, 0.3852], ["Sr", 0.3184, 0.1853, 0.4535], ["Tb", 0.9915, 0.5193, 0.2115], ["Tb", 0.08, 0.7877, 0.2443], ["O", 0.9392, 0.8058, 0.922], ["O", 0.7227, 0.1502, 0.2667]]}, "structure_after_r2scan": {"lattice_angstrom": [[11.535, -0.059, -0.135], [-0.059, 12.682, -0.306], [-0.135, -0.306, 11.95]], "sites_fractional": [["Sr", 0.7725, 0.1467, 0.4757], ["O", 0.729, 0.2228, 0.7175], ["O", 0.7536, 0.8233, 0.7066], ["Sr", 0.9518, 0.8924, 0.7484], ["Sr", 0.6978, 0.4801, 0.0288], ["O", 0.8909, 0.0232, 0.6], ["Sr", 0.7442, 0.4807, 0.4266], ["O", 0.9028, 0.4474, 0.0678], ["Sr", 0.9067, 0.0596, 0.2017], ["O", 0.7776, 0.6707, 0.4592], ["Sr", 0.1856, 0.4048, 0.7287], ["Sr", 0.3028, 0.7584, 0.3324], ["Sr", 0.1925, 0.8895, 0.5709], ["O", 0.6442, 0.9463, 0.4739], ["Sr", 0.7038, 0.0153, 0.702], ["Sr", 0.4275, 0.8568, 0.7817], ["O", 0.5643, 0.8172, 0.927], ["Sr", 0.0492, 0.128, 0.6664], ["Sr", 0.525, 0.6224, 0.8597], ["O", 0.9499, 0.6798, 0.1321], ["O", 0.934, 0.5407, 0.683], ["Sr", 0.4923, 0.5266, 0.229], ["O", 0.4289, 0.3426, 0.2002], ["O", 0.4089, 0.6041, 0.3999], ["Tb", 0.0028, 0.3179, 0.431], ["O", 0.9485, 0.4707, 0.3545], ["O", 0.693, 0.4973, 0.2342], ["Sr", 0.9374, 0.5965, 0.9369], ["Sr", 0.0629, 0.3477, 0.9934], ["Sr", 0.5613, 0.022, 0.9644], ["Sr", 0.4652, 0.8062, 0.0948], ["Sr", 0.262, 0.59, 0.0156], ["O", 0.6449, 0.2935, 0.0133], ["O", 0.5767, 0.7584, 0.2594], ["Sr", 0.5152, 0.1868, 0.2865], ["O", 0.5034, 0.9903, 0.156], ["O", 0.1305, 0.9937, 0.7927], ["Sr", 0.9986, 0.6163, 0.5006], ["Sr", 0.1792, 0.849, 0.9447], ["Sr", 0.2977, 0.0178, 0.1286], ["O", 0.8732, 0.8714, 0.2792], ["O", 0.7667, 0.0095, 0.9035], ["O", 0.732, 0.6168, 0.8961], ["Sr", 0.7991, 0.199, 0.9075], ["O", 0.1135, 0.6584, 0.3206], ["O", 0.5654, 0.5415, 0.6671], ["O", 0.4674, 0.5252, 0.0188], ["O", 0.258, 0.7714, 0.1264], ["O", 0.0775, 0.2979, 0.5945], ["Sr", 0.4601, 0.0235, 0.5402], ["Sr", 0.5763, 0.7568, 0.4656], ["Sr", 0.0693, 0.0991, 0.9654], ["O", 0.1797, 0.456, 0.157], ["O", 0.8222, 0.3292, 0.5002], ["O", 0.313, 0.6976, 0.8294], ["O", 0.2464, 0.0802, 0.5685], ["O", 0.1874, 0.3241, 0.3743], ["Sr", 0.3857, 0.6208, 0.6024], ["Sr", 0.6617, 0.9466, 0.2755], ["Sr", 0.1111, 0.6503, 0.7424], ["Sr", 0.5626, 0.3159, 0.6647], ["Sr", 0.7666, 0.8154, 0.9132], ["O", 0.3894, 0.8177, 0.5598], ["O", 0.2425, 0.2121, 0.0279], ["O", 0.967, 0.1586, 0.3689], ["O", 0.5088, 0.2082, 0.4943], ["Tb", 0.2539, 0.2899, 0.2031], ["O", 0.3517, 0.9688, 0.9383], ["O", 0.0014, 0.2396, 0.8313], ["O", 0.9358, 0.2013, 0.079], ["O", 0.123, 0.5057, 0.8922], ["Sr", 0.7734, 0.6885, 0.2501], ["Sr", 0.8903, 0.3525, 0.6923], ["Sr", 0.4408, 0.3309, 0.9917], ["Sr", 0.7924, 0.3015, 0.181], ["O", 0.0305, 0.7814, 0.6021], ["O", 0.3612, 0.2971, 0.7415], ["O", 0.31, 0.1426, 0.2813], ["O", 0.201, 0.5399, 0.5829], ["O", 0.1617, 0.8919, 0.3648], ["O", 0.4947, 0.0314, 0.7403], ["Sr", 0.7569, 0.6351, 0.6843], ["Sr", 0.3134, 0.1089, 0.799], ["O", 0.082, 0.9611, 0.1128], ["Sr", 0.1522, 0.0765, 0.3798], ["Sr", 0.8566, 0.8617, 0.4937], ["Sr", 0.2289, 0.5076, 0.3829], ["Sr", 0.305, 0.2571, 0.5284], ["Tb", 0.0149, 0.5343, 0.2031], ["Tb", 0.0527, 0.8165, 0.2185], ["O", 0.0025, 0.7631, 0.8769], ["O", 0.7198, 0.1359, 0.2699]]}, "run_times": ["r²SCAN and HSE06 on the channel's crystal in our DFT code (4 atoms): 11 s on 16 vCPUs (Intel Xeon).", "melt and quench of the insulator on the channel with PET-MAD, 10 runs (292 atoms): 576 to 1,419 s each on 16 vCPUs (AMD EPYC, Intel Xeon).", "r²SCAN relaxation of the stack in our DFT code, 10 runs (382 atoms): 804 to 1,933 s each on 16 vCPUs (AMD EPYC, Intel Xeon).", "melt, quench and vibrations of the glass with PET-MAD, on its energy's gradient, 6 runs (92 atoms): 2,009 to 2,906 s each on 4 vCPUs (AMD EPYC).", "r²SCAN relaxation of the glass in our DFT code, 6 runs (92 atoms): 188 to 601 s each on 16 vCPUs (AMD EPYC, Intel Xeon).", "levels of the glass in our DFT code, once with HSE06 and twice with dielectric-dependent PBE0, 6 runs (92 atoms): 206 to 423 s each on 16 vCPUs (AMD EPYC, Intel Xeon)."]}